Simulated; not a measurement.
{"formula": "Ca2CoIr", "space_group": "R3m", "property": "Mössbauer parameters", "of": {"nucleus": "193Ir"}, "method": {"name": "r²SCAN+rVV10", "program": "dft", "known_error": "These runs use the DFT code's usual PAW data, as the ground state did."}, "notes": ["The hyperfine field rests on the calculated magnetic order, leaves out its orbital and dipolar parts, which can be as large, and isn't given as a value. It has hardly been tested at this nucleus, and may be several times off.", "Spin–orbit coupling is left out, which can move the gradients at and beside Ir. In our tests it moved some heavy elements' by next to nothing, and Bi's in Bi₂Se₃ by over half.", "The gradients are those of the magnetic state, whose order, uneven filling of the orbitals or slight distortion can give a site a gradient or an asymmetry that the structure's symmetry forbids.", "A range runs over a site's atoms, which the magnetic state makes differ.", "The remaining notes are on the crystal's structure and ground state.", "r²SCAN puts the magnetic metals Cr, Fe and Co too low in energy beside many of their compounds, so one that has been made can seem unstable, most of all where that element is among its competing phases.", "r²SCAN+rVV10 can give a metal moments that are too large, or that the real one lacks, and can choose the wrong order."], "caution": "The crystal's structure or ground state is in some doubt; see the notes after the results.", "values": {"sites": {"Ir": {"isomer_shift_mm_per_s": 2.47, "quadrupole_splitting_mm_per_s": {"from": 0.87, "to": 0.92}, "Vzz_1e21_V_per_m2": {"from": 5.62, "to": 5.95}, "asymmetry": 0, "Vzz_axis": "along c", "contact_hyperfine_field_T": null}}}, "structure": {"cell": {"a": 4.059, "c": 22.262}, "sites": [["Ca", "3a", 0, 0, 0], ["Ca", "3a", 0, 0, 0.1726], ["Co", "3a", 0, 0, 0.4192], ["Ir", "3a", 0, 0, 0.7534]], "relaxed_in": "r²SCAN+rVV10", "starting_structure": "a calculated one from the Alexandria database"}, "ground_state": {"method": "r²SCAN+rVV10", "program": "dft", "energy_above_hull_meV_per_atom": 79, "magnetic_order": "antiferromagnetic", "kind_of_order_is_decided_in_this_method": false}, "notes_on_the_results": {"notes": ["The parameters are for atoms at rest. Velocities are for the γ ray of 73 keV. The splitting has the sign of eQVzz, for the ground level's tabulated quadrupole moment Q of +751 mb (Stone, IAEA, INDC(NDS)-0833, 2021).", "At Ir the calculation gives a contact hyperfine field of size 31.3 T.", "By Löwdin's projections in the DFT code, Ir's d orbitals hold 8.19 electrons, and dxy + dx²−y² − (dxz + dyz)/2 − dz² is −0.18, with z along the axis of Vzz. These counts move charge from anions to cations, so they compare only between sites with like neighbours, and to about 0.03 electron. A positive imbalance makes Vzz more positive, but uneven p orbitals, which aren't counted, often outweigh it.", "The isomer shift is against Ir metal, from the density at the nucleus by a straight line that is fitted to the measured shifts of 7 sites. So few sites make the known error itself unsure, and five of them are complex ions, which we calculated in salts of our own choice.", "The remaining notes are on the crystal's structure and ground state.", "In its magnetic order, a distortion shifts atoms by up to 0.06 Å, which is averaged out in the structure that is given."]}, "run_times": {"this_property": ["r²SCAN+rVV10 single point with electric field gradients (16 atoms, 512 k-points, spin-polarised): 3.5 min on 16 vCPUs (Intel Xeon).", "r²SCAN+rVV10 single point with electric field gradients on a coarser k-mesh as a check (16 atoms, 289 k-points, spin-polarised): 2.9 min on 16 vCPUs (Intel Xeon).", "r²SCAN+rVV10 single point (16 atoms, 512 k-points, spin-polarised): 5.5 min on 16 vCPUs (Intel Xeon).", "Together these used 3.2 vCPU-hours."]}}